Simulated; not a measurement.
{"material": "monolayer MoSi₂N₄ on Ni(111)", "family": "contacts to monolayer semiconductors", "design": {"channel": "MoSi2N4", "contact": "Ni", "face": null}, "method": "r²SCAN+rVV10 with PAW at 420 eV and 0.1 eV of Gaussian smearing relaxes one sheet on a slab at least 6.5 Å thick, from a structure that the learned potential PET-MAD has chosen and relaxed. A metal's values are the mean of two thicknesses. The free sheet's band edges are HSE06's, with spin–orbit shifts from r²SCAN in VASP.", "check_against_measurements": {"summary": "Against published spectra of 18 monolayers on clean conductors (such as those of Bruix et al.), hole barriers were 0.20 eV off (root mean square, and 0.64 at worst), and the change from one channel to another 0.13 eV off, while three monolayer transistors' electron barriers (Xing et al. and Liu et al.) were 0.16 to 0.63 eV under the calculated ones. The change from one contact to another is much less sure: in those spectra it was 0.23 eV off, no better than predicting no change (0.20), and in devices, mostly of thicker flakes that were calculated as one sheet, it was 0.34 eV off against 0.42, a gain that rests on one laboratory's series, with only 5 of 14 large calculated changes measured at half their size or more. One more measured contact gave no result, as its relaxation didn't settle. A later comparison, with one spectrum each of MoSSe, WSSe, PtTe₂, phosphorene, arsenene and PbI₂ (such as that of Sakano et al.), was worse: their hole barriers were 0.38 eV off (0.73 for phosphorene), and a change of channel 0.41 eV, against 0.73 for predicting none. Beyond those, only the dichalcogenides of Mo and W, PtSe₂, InSe and GaSe were compared. The other properties, the metallic compounds and most of the other contacts weren't.", "properties": {"electron barrier": {"bar": "missed, with an error of 0.23 eV in a change of contact in spectra, against 0.20 for predicting no change, though it met the bar in devices and, over all the spectra, for a change of channel", "least_change_taken_as_resolved": "0.45 eV"}, "hole barrier": {"bar": "missed, with an error of 0.23 eV in a change of contact in spectra, against 0.20 for predicting no change, though it met the bar in devices and, over all the spectra, for a change of channel", "least_change_taken_as_resolved": "0.45 eV"}}, "failed": {"a barrier's change between two contacts, against spectra": "an error in a change of 0.23 eV, against a bar of 0.40 and 0.20 for predicting no change, though it beat that against devices"}}, "no_result": "The electrons did not reach self-consistency.", "run_times": ["starting structure from the learned potential PET-MAD, 2 runs (41 to 45 atoms): 52 to 56 s each on 16 vCPUs (AMD EPYC).", "r²SCAN+rVV10 relaxation in our DFT code, 2 runs (41 to 45 atoms): 1,332 to 1,589 s each on 16 vCPUs (AMD EPYC).", "r²SCAN+rVV10 single point in our DFT code, with no result: 2,030 s on 60 vCPUs (AMD EPYC).", "r²SCAN+rVV10 single points on the whole and its two parts in our DFT code, 2 runs (41 to 45 atoms): 542 to 757 s each on 16 vCPUs (AMD EPYC).", "r²SCAN+rVV10 single point in our DFT code (45 atoms): 904 s on 60 vCPUs (AMD EPYC)."]}